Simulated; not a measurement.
{"material": "amorphous Y₀.₆Hf₀.₄O₁.₇ on GaN", "family": "amorphous insulators on GaN and silicon carbide", "design": {"channel": "GaN", "host": "Y", "guest": "Hf", "share": 0.4, "nitrogen": 0}, "what": "one cell of amorphous Y₀.₆Hf₀.₄O₁.₇", "formula": "Hf15Y22O63", "method": "Quenched from the melt with the learned potential PET-MAD, which also gave the vibrations, and relaxed with its cell in r²SCAN (our DFT code). The gap with vibrations is from one snapshot, so its difference from the gap at rest is noisy. A gap is at Γ. It passes over one filled level for every 20 anions, and up to as many empty ones that are spread over fewer than ten atoms. The optical permittivity is from r²SCAN in VASP.", "check_against_measurements": {"summary": "Barriers for holes were compared with 18 photoemission values from three groups, mostly of simple oxides on GaN. A change of insulator within one group's values was 0.63 eV off, against 1.03 eV for predicting no change, but among the metal oxides alone it was hardly better than predicting no change. Barriers for electrons failed the same check (1.6 eV off, no better than no change), and oxynitrides, the interface's own dipole and the other properties are unchecked.", "properties": {"barrier for holes": {"bar": "missed, with an error in a change of 0.63 eV, where 0.5 was allowed and predicting no change gives 1.03", "least_change_taken_as_resolved": "0.65 eV"}}, "failed": {"barrier for electrons": "an error in a change of 1.63 eV, against a bar of 0.50 and 1.60 for predicting no change"}}, "known_limit": "Against 12 measured cases on GaN and SiC, ten of this method's conduction edges were within about 0.8 eV, as often high as low. MgO's was about 3 eV too low, and that of an oxide of Al and Ti 1.5 eV too high. So a change in the barrier for electrons between insulators was no better than predicting none.", "caveats": ["By our own rule, a cell is partly crystallised if its cations' strongest Bragg peak is over half a perfect crystal's. Glassy ones have 0.15 to 0.4 of it, and some lie between.", "The hybrid's gaps of these glasses can miss those of real films by about 2 eV either way. Silica's is 9.9 eV against a measured 8.9 (Afanas'ev and Stesmans, 2000), and MgO's barriers on GaN are 2.3 eV for holes and 0.1 for electrons, against a measured 1.2 and 2.8 (Supardan and colleagues, 2019)."], "quench_ps": 14.1, "partly_crystallised": false, "density_g_cm3": 6.724, "optical_permittivity_zz": 3.901, "gap_ev": {"r2scan": 4.46, "hse06": 5.488, "dielectric_dependent_pbe0": 6.291, "dielectric_dependent_pbe0_with_vibrations": 5.897}, "cations": {"Hf": {"anions_around": 5.867, "median_bond_angstrom": 2.066}, "Y": {"anions_around": 6.636, "median_bond_angstrom": 2.316}}, "largest_force_left_ev_angstrom": 0.016, "structure_from_learned_potential": {"lattice_angstrom": [[11.204, 0.0, 0.0], [0.0, 11.204, 0.0], [0.0, 0.0, 11.204]], "sites_fractional": [["O", 0.6722, 0.4659, 0.4812], ["Y", 0.4711, 0.0448, 0.668], ["O", 0.0188, 0.5701, 0.5551], ["O", 0.8833, 0.362, 0.0295], ["Y", 0.2248, 0.2479, 0.0346], ["Y", 0.7019, 0.8847, 0.9191], ["O", 0.2699, 0.0678, 0.0904], ["Y", 0.2044, 0.5375, 0.9627], ["O", 0.707, 0.7249, 0.3194], ["O", 0.5264, 0.0321, 0.2283], ["Hf", 0.2493, 0.8012, 0.7625], ["O", 0.4167, 0.7963, 0.1523], ["O", 0.537, 0.0535, 0.4866], ["O", 0.5579, 0.808, 0.5275], ["O", 0.3082, 0.4444, 0.4467], ["Hf", 0.2285, 0.4234, 0.2871], ["Hf", 0.9192, 0.9422, 0.4515], ["Y", 0.868, 0.7836, 0.1973], ["O", 0.9442, 0.7071, 0.9956], ["Y", 0.7077, 0.4654, 0.6723], ["O", 0.3536, 0.4032, 0.963], ["O", 0.0814, 0.3399, 0.3368], ["Y", 0.9822, 0.9743, 0.7529], ["Hf", 0.3793, 0.9379, 0.05], ["O", 0.7659, 0.181, 0.4473], ["O", 0.8733, 0.1519, 0.8093], ["O", 0.3611, 0.1407, 0.8228], ["O", 0.5645, 0.4434, 0.7968], ["O", 0.7807, 0.6476, 0.607], ["Y", 0.964, 0.3449, 0.7864], ["Y", 0.2091, 0.4756, 0.6314], ["O", 0.0915, 0.5084, 0.801], ["Hf", 0.9665, 0.3897, 0.188], ["O", 0.9426, 0.7509, 0.3843], ["O", 0.2301, 0.6792, 0.6087], ["O", 0.2698, 0.8764, 0.9261], ["O", 0.6087, 0.7382, 0.8063], ["O", 0.5326, 0.9792, 0.9813], ["O", 0.3493, 0.5378, 0.1833], ["Y", 0.8186, 0.5857, 0.4079], ["Y", 0.7466, 0.1333, 0.6457], ["Hf", 0.6906, 0.8031, 0.6536], ["Hf", 0.2184, 0.19, 0.7204], ["O", 0.3111, 0.1376, 0.5652], ["O", 0.2532, 0.7934, 0.403], ["O", 0.4632, 0.5804, 0.5883], ["Y", 0.4137, 0.1482, 0.3699], ["O", 0.3342, 0.2918, 0.2174], ["Y", 0.8022, 0.5587, 0.0087], ["Y", 0.498, 0.6001, 0.8702], ["O", 0.1318, 0.4272, 0.115], ["O", 0.005, 0.9791, 0.9517], ["O", 0.1669, 0.0138, 0.7122], ["O", 0.0802, 0.7871, 0.8069], ["O", 0.5258, 0.2384, 0.9932], ["O", 0.8384, 0.3259, 0.6344], ["O", 0.9292, 0.0716, 0.5903], ["Y", 0.9481, 0.6532, 0.7356], ["Hf", 0.0781, 0.8209, 0.999], ["O", 0.1127, 0.2349, 0.8737], ["O", 0.8223, 0.9491, 0.2992], ["O", 0.1531, 0.597, 0.3196], ["Hf", 0.6883, 0.3126, 0.3638], ["O", 0.6442, 0.9689, 0.7356], ["O", 0.5841, 0.485, 0.2737], ["Y", 0.5743, 0.6678, 0.1932], ["O", 0.3519, 0.8785, 0.6334], ["Hf", 0.2837, 0.696, 0.2357], ["Y", 0.9636, 0.2492, 0.4804], ["O", 0.5747, 0.215, 0.7101], ["O", 0.7587, 0.0439, 0.0381], ["O", 0.8385, 0.5122, 0.8181], ["O", 0.042, 0.0669, 0.4001], ["O", 0.1962, 0.6992, 0.0763], ["Y", 0.4923, 0.3911, 0.122], ["O", 0.8568, 0.3822, 0.343], ["O", 0.2718, 0.0283, 0.3362], ["Hf", 0.4642, 0.2947, 0.826], ["O", 0.8863, 0.5588, 0.1929], ["Y", 0.1193, 0.0453, 0.2238], ["O", 0.4378, 0.6589, 0.3592], ["O", 0.0944, 0.3024, 0.6306], ["O", 0.6466, 0.2579, 0.1982], ["O", 0.3212, 0.3494, 0.7233], ["O", 0.0502, 0.872, 0.1705], ["Y", 0.9168, 0.1484, 0.9952], ["Hf", 0.3969, 0.7325, 0.5211], ["Y", 0.206, 0.9806, 0.5094], ["Hf", 0.4887, 0.487, 0.434], ["O", 0.8392, 0.8283, 0.7698], ["Hf", 0.0976, 0.7, 0.4637], ["O", 0.714, 0.7533, 0.0688], ["O", 0.3151, 0.6527, 0.8372], ["O", 0.0501, 0.855, 0.5562], ["O", 0.044, 0.2043, 0.1353], ["O", 0.515, 0.3087, 0.4216], ["Hf", 0.6085, 0.1145, 0.0941], ["O", 0.5935, 0.5441, 0.0337], ["Y", 0.6386, 0.9281, 0.3794], ["O", 0.7637, 0.9201, 0.5336]]}, "structure_after_r2scan": {"lattice_angstrom": [[11.295, 0.401, -0.2], [0.401, 11.092, -0.141], [-0.2, -0.141, 11.139]], "sites_fractional": [["O", 0.6777, 0.4773, 0.4768], ["Y", 0.4689, 0.0386, 0.6824], ["O", 0.0266, 0.5817, 0.5534], ["O", 0.8772, 0.3608, 0.0275], ["Y", 0.2304, 0.2322, 0.0365], ["Y", 0.7186, 0.8693, 0.9158], ["O", 0.2676, 0.0379, 0.0774], ["Y", 0.2103, 0.5276, 0.9621], ["O", 0.7036, 0.7235, 0.323], ["O", 0.5234, 0.0091, 0.1993], ["Hf", 0.2595, 0.7889, 0.7661], ["O", 0.4127, 0.7861, 0.157], ["O", 0.5237, 0.0595, 0.4919], ["O", 0.5547, 0.8131, 0.5229], ["O", 0.3183, 0.4271, 0.4454], ["Hf", 0.2277, 0.4272, 0.2834], ["Hf", 0.9076, 0.9574, 0.4441], ["Y", 0.8498, 0.7843, 0.1996], ["O", 0.9068, 0.7334, 0.9911], ["Y", 0.6914, 0.4968, 0.6755], ["O", 0.347, 0.3777, 0.9714], ["O", 0.0882, 0.3489, 0.3392], ["Y", 0.989, 0.9783, 0.7492], ["Hf", 0.4109, 0.9306, 0.054], ["O", 0.7773, 0.1746, 0.4414], ["O", 0.8714, 0.1567, 0.8083], ["O", 0.3615, 0.1461, 0.8374], ["O", 0.5539, 0.4544, 0.8024], ["O", 0.7913, 0.6512, 0.6012], ["Y", 0.9544, 0.3478, 0.7874], ["Y", 0.2038, 0.482, 0.6402], ["O", 0.0855, 0.5094, 0.8045], ["Hf", 0.9701, 0.3866, 0.1865], ["O", 0.9364, 0.7601, 0.3848], ["O", 0.2384, 0.6803, 0.5997], ["O", 0.373, 0.8312, 0.8994], ["O", 0.6359, 0.7138, 0.7908], ["O", 0.5509, 0.9775, 0.9688], ["O", 0.3373, 0.5353, 0.1727], ["Y", 0.8268, 0.5859, 0.4129], ["Y", 0.7423, 0.1455, 0.6419], ["Hf", 0.6967, 0.8118, 0.6438], ["Hf", 0.2155, 0.1942, 0.7341], ["O", 0.3033, 0.1405, 0.5785], ["O", 0.246, 0.805, 0.3986], ["O", 0.4799, 0.5873, 0.5881], ["Y", 0.3897, 0.1837, 0.4103], ["O", 0.3381, 0.2876, 0.2186], ["Y", 0.7866, 0.5551, 0.0071], ["Y", 0.4985, 0.6293, 0.8799], ["O", 0.1272, 0.4252, 0.1125], ["O", 0.0211, 0.9872, 0.9531], ["O", 0.1696, 0.0181, 0.7196], ["O", 0.0934, 0.7861, 0.8191], ["O", 0.5494, 0.2354, 0.9866], ["O", 0.8225, 0.3349, 0.6359], ["O", 0.9307, 0.0809, 0.5903], ["Y", 0.9484, 0.6551, 0.7383], ["Hf", 0.0519, 0.8193, 0.0052], ["O", 0.1093, 0.2409, 0.8801], ["O", 0.7977, 0.9544, 0.2947], ["O", 0.1554, 0.605, 0.3168], ["Hf", 0.6951, 0.3129, 0.3611], ["O", 0.6445, 0.9618, 0.7408], ["O", 0.5766, 0.4716, 0.2747], ["Y", 0.5699, 0.6576, 0.2011], ["O", 0.3494, 0.8764, 0.6374], ["Hf", 0.2765, 0.6996, 0.2296], ["Y", 0.9646, 0.2513, 0.4816], ["O", 0.5648, 0.2073, 0.7122], ["O", 0.7758, 0.0275, 0.0361], ["O", 0.8366, 0.5213, 0.8189], ["O", 0.0339, 0.0682, 0.3915], ["O", 0.193, 0.7072, 0.0605], ["Y", 0.4905, 0.3794, 0.1208], ["O", 0.8597, 0.3787, 0.339], ["O", 0.2714, 0.0497, 0.3465], ["Hf", 0.466, 0.3025, 0.8282], ["O", 0.8836, 0.5612, 0.1891], ["Y", 0.1262, 0.0379, 0.2216], ["O", 0.4274, 0.6515, 0.3566], ["O", 0.0865, 0.3064, 0.6352], ["O", 0.6462, 0.2415, 0.204], ["O", 0.316, 0.3485, 0.7258], ["O", 0.0383, 0.8676, 0.1792], ["Y", 0.9117, 0.151, 0.9962], ["Hf", 0.3983, 0.7374, 0.5183], ["Y", 0.201, 0.9873, 0.5121], ["Hf", 0.4917, 0.4839, 0.4368], ["O", 0.8507, 0.8363, 0.7596], ["Hf", 0.0974, 0.7105, 0.4626], ["O", 0.6892, 0.7444, 0.0692], ["O", 0.3103, 0.618, 0.8192], ["O", 0.0485, 0.8679, 0.555], ["O", 0.0452, 0.202, 0.1384], ["O", 0.537, 0.3053, 0.4399], ["Hf", 0.6214, 0.1005, 0.0886], ["O", 0.5848, 0.5354, 0.0381], ["Y", 0.6218, 0.9345, 0.3758], ["O", 0.7589, 0.9325, 0.5312]]}, "run_times": ["r²SCAN and HSE06 on the channel's crystal in our DFT code (4 atoms): 11 s on 16 vCPUs (Intel Xeon).", "melt, quench and vibrations of the glass with PET-MAD, 6 runs (100 atoms): 817 to 2,435 s each on 4 vCPUs (AMD EPYC, Intel Xeon).", "r²SCAN relaxation of the glass in our DFT code, 6 runs (100 atoms): 162 to 617 s each on 16 vCPUs (AMD EPYC, Intel Xeon).", "levels of the glass in our DFT code, once with HSE06 and twice with dielectric-dependent PBE0, 6 runs (100 atoms): 438 to 1,400 s each on 16 vCPUs (AMD EPYC, Intel Xeon).", "melt and quench of the insulator on the channel with PET-MAD, 10 runs (285 atoms): 632 to 1,278 s each on 16 vCPUs (AMD EPYC, Intel Xeon).", "r²SCAN relaxation of the stack in our DFT code, 10 runs (375 atoms): 491 to 1,582 s each on 16 vCPUs (AMD EPYC, Intel Xeon)."]}